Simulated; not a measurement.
{"formula": "Sr2YAlS5", "space_group": "Cmc2_1", "property": "elastic stiffness", "method": {"name": "r²SCAN, from the stresses under strains of about 1% with the atoms relaxed, at 0 K", "program": "dft", "known_error": "In our tests of r²SCAN on semiconductors and insulators without moments, the bulk modulus was typically 6% from the measured one (167 crystals), and the shear modulus 4%, mostly too high (57)."}, "notes": ["The constants are the independent ones, in Voigt's notation, with x along a and y in the plane of a and b.", "The first three moduli are a polycrystal's, as Hill's means of Reuss's and Voigt's bounds, and they give the sound speeds and the Debye temperature. The hydrostatic bulk modulus is a single crystal's, in the limit of zero pressure. The minimum conductivity is Cahill's estimate of what vibrations alone would carry in the same solid fully disordered, at high temperature, and isn't the crystal's.", "An elastically stable crystal can still have unstable vibrations.", "The remaining notes are on the crystal's structure and ground state.", "The gap in r²SCAN is typically 20 to 30% too narrow, by our tests."], "values": {"bulk_modulus_GPa": 48.7, "shear_modulus_GPa": 26.9, "young_modulus_GPa": 68.2, "poisson_ratio": 0.27, "elastically_stable": true, "elastic_constants_GPa": {"C11": 119, "C12": 29.9, "C13": 29.1, "C22": 63.5, "C23": 39.7, "C33": 66.7, "C44": 24.0, "C55": 38.6, "C66": 33.6}, "density_g_per_cm3": 3.47, "hydrostatic_bulk_modulus_GPa": 47.8, "bulk_modulus_bounds_GPa": [47.8, 49.6], "shear_modulus_bounds_GPa": [24.5, 29.3], "universal_anisotropy_index": 1.0, "bulk_over_shear_modulus": 1.81, "young_moduli_along_x_y_z_GPa": [103, 38.4, 40.8], "linear_compressibilities_along_x_y_z_per_TPa": [4.25, 8.81, 7.89], "longitudinal_sound_speed_km_per_s": 4.94, "transverse_sound_speed_km_per_s": 2.79, "mean_sound_speed_km_per_s": 3.1, "debye_temperature_K": 320, "minimum_lattice_thermal_conductivity_W_per_m_K": 0.7}, "structure": {"cell": {"a": 3.943, "b": 17.657, "c": 12.423}, "sites": [["Sr", "4a", 0, 0.1146, 0], ["Sr", "4a", 0, 0.1262, 0.3548], ["Y", "4a", 0, 0.2066, 0.6523], ["Al", "4a", 0, 0.4437, 0.253], ["S", "4a", 0, 0.0427, 0.6549], ["S", "4a", 0, 0.2935, 0.0056], ["S", "4a", 0, 0.3196, 0.3066], ["S", "4a", 0, 0.3547, 0.6745], ["S", "4a", 0, 0.4975, 0.9086]], "relaxed_in": "r²SCAN", "starting_structure": "a calculated one from the Alexandria database"}, "ground_state": {"method": "r²SCAN", "program": "dft", "energy_above_hull_meV_per_atom": 20, "magnetic_order": "none"}, "run_times": {"this_property": ["r²SCAN relaxation in a fixed cell for the elastic constants, 7 runs (18 atoms, 81 k-points): from 19 s (3 steps) to 46 s (5 steps) on 16 vCPUs (AMD EPYC), summing to 4.3 min."]}}